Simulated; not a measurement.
{"material": "amorphous P₀.₇Ti₀.₃O₂.₃₅ on Ge₇Sn", "family": "amorphous insulators on silicon, germanium and other cubic channels", "design": {"channel": "Ge7Sn", "host": "P", "guest": "Ti", "share": 0.3, "nitrogen": 0}, "what": "one periodic stack of amorphous P₀.₇Ti₀.₃O₂.₃₅ and Ge₇Sn(001), with two interfaces", "formula": "Sn12Ti12Ge76O110P28", "method": "A stack is periodic, with two abrupt interfaces on Ge₇Sn(001), and has no native oxide, interlayer, hydrogen or fixed charge. The insulator has just enough extra anions to take the electrons of the faces' cut bonds. The channel is an unstrained, ordered cell of eight atoms, and not a random alloy. The insulator was melted and quenched between the faces by the learned potential PET-MAD, with every mass set to 25 u, under restraints that keep the channel whole, its back bonds free of anions, the anions apart and the film unpolarised. Then r²SCAN relaxed it for up to about eight steps at one k-point, with the channel's inner planes held, and lined up the two sides by the potentials at their atoms. The insulator's edges are medians over 6 cells of the glass alone, which PET-MAD quenched and r²SCAN relaxed. They are from PBE0 with 1/ε∞ of exact exchange, in one snapshot of PET-MAD's zero-point and 300 K vibrations. The channel's edges are HSE06's at r²SCAN's lattice, with the valence edge raised as spin–orbit coupling raises r²SCAN's. The code is our DFT code, but for the channel's lattice and spin–orbit shift and the glass's ε∞, which are VASP's.", "check_against_measurements": {"summary": "This method failed its check, against internal photoemission from one group on 12 channels and photoemission from seven groups on silicon. Between channels, a change in the insulator's conduction edge over the channel's valence edge was 0.68 eV off (root mean square), where 0.5 was allowed and predicting no change gives 0.70. A change of insulator was 0.69 eV off for electrons, against 0.64, and 0.87 for holes, against 0.92. Without silica, both were about twice as far off as predicting no change. Against internal photoemission, the conduction edges of insulators other than silica lay 0.5 eV too low on silicon, on average, and 0.5 eV too high on germanium. Barriers for holes were 0.7 eV too high on average, and Al₂O₃'s and HfO₂'s on silicon 0.9 to 2.3 eV too high. Nine of the alloy channels weren't compared, SiGe among them. The channel's gap, which the barrier for electrons subtracts, is unchecked, as are the density, the permittivity and the bonds.", "properties": {}}, "caveats": ["The potential feels no long-range field, and it sets where the ions near the interface end up, and so the interface's dipole. Melting eight pairs again in r²SCAN moved their mean barriers by up to 0.7 eV, and the standard errors leave that out.", "A stack has a gap if r²SCAN gives it over 0.3 eV at its one k-point. The others are averaged in, and the mean is unsound if they are the majority.", "By our own rule, a cell is partly crystallised if its cations' strongest Bragg peak is over half a perfect crystal's. Glassy ones have 0.15 to 0.4 of it, and some lie between.", "The hybrid's gaps of these glasses can miss those of real films by about 2 eV either way. Silica's is 9.9 eV against a measured 8.9 (Afanas'ev and Stesmans, 2000)."], "caution": "Some of these results are doubtful; see the notes after them.", "this_stack": {"electron_barrier_ev": null, "hole_barrier_ev": null, "r2scan_gap_at_one_k_point_ev": 0.065}, "mean_of_all_stacks": {"electron_barrier_ev": null, "hole_barrier_ev": null, "percent_with_a_gap": 40.0}, "partly_crystallised": false, "strongest_bragg_peak_of_the_cations": 0.164, "mean_atom_of_the_channel_faces": {"bonds_to_insulator_anions": 2.062, "bonds_to_insulator_cations": 0.0, "bonds_along_the_face": 0.0, "share_with_under_four_bonds": 0.0}, "largest_force_left_ev_angstrom": 0.115, "quench_ps": 13.8, "structure_from_learned_potential": {"lattice_angstrom": [[11.592, 0.0, 0.0], [0.0, 11.592, 0.0], [0.0, 0.0, 34.728]], "sites_fractional": [["Ge", 0.9988, 0.9952, 0.4116], ["Ge", 0.1829, 0.2047, 0.4269], ["Ge", 0.0432, 0.5313, 0.4229], ["Ge", 0.2434, 0.7453, 0.4091], ["Ge", 0.5229, 0.9949, 0.4181], ["Ge", 0.6784, 0.2331, 0.4276], ["Ge", 0.5444, 0.5482, 0.4241], ["Ge", 0.7963, 0.8019, 0.4231], ["Ge", 0.121, 0.3696, 0.38], ["Sn", 0.365, 0.1299, 0.3859], ["Ge", 0.1264, 0.8809, 0.3703], ["Sn", 0.3862, 0.6112, 0.3722], ["Ge", 0.6103, 0.3781, 0.3773], ["Sn", 0.8598, 0.1489, 0.3835], ["Ge", 0.6422, 0.8765, 0.3754], ["Sn", 0.8699, 0.6239, 0.3822], ["Ge", 0.9993, 0.2569, 0.3354], ["Ge", 0.2536, 0.0048, 0.3338], ["Ge", 0.9998, 0.7485, 0.3342], ["Ge", 0.2425, 0.4853, 0.3337], ["Ge", 0.4944, 0.2502, 0.3357], ["Ge", 0.7533, 0.0072, 0.3345], ["Ge", 0.5112, 0.7563, 0.3338], ["Ge", 0.7443, 0.4922, 0.3358], ["Ge", 0.125, 0.125, 0.2935], ["Ge", 0.375, 0.375, 0.2935], ["Ge", 0.125, 0.625, 0.2935], ["Ge", 0.375, 0.875, 0.2935], ["Ge", 0.625, 0.125, 0.2935], ["Ge", 0.875, 0.375, 0.2935], ["Ge", 0.625, 0.625, 0.2935], ["Ge", 0.875, 0.875, 0.2935], ["Ge", 0.0041, 0.9959, 0.2531], ["Ge", 0.2459, 0.2541, 0.2531], ["Ge", 0.0041, 0.4959, 0.2531], ["Ge", 0.2459, 0.7541, 0.2531], ["Ge", 0.5041, 0.9959, 0.2531], ["Ge", 0.7459, 0.2541, 0.2531], ["Ge", 0.5041, 0.4959, 0.2531], ["Ge", 0.7459, 0.7541, 0.2531], ["Ge", 0.125, 0.375, 0.21], ["Sn", 0.375, 0.125, 0.21], ["Ge", 0.125, 0.875, 0.21], ["Sn", 0.375, 0.625, 0.21], ["Ge", 0.625, 0.375, 0.21], ["Sn", 0.875, 0.125, 0.21], ["Ge", 0.625, 0.875, 0.21], ["Sn", 0.875, 0.625, 0.21], ["Ge", 0.0041, 0.2541, 0.1669], ["Ge", 0.2459, 0.9959, 0.1669], ["Ge", 0.0041, 0.7541, 0.1669], ["Ge", 0.2459, 0.4959, 0.1669], ["Ge", 0.5041, 0.2541, 0.1669], ["Ge", 0.7459, 0.9959, 0.1669], ["Ge", 0.5041, 0.7541, 0.1669], ["Ge", 0.7459, 0.4959, 0.1669], ["Ge", 0.125, 0.125, 0.1266], ["Ge", 0.375, 0.375, 0.1266], ["Ge", 0.125, 0.625, 0.1266], ["Ge", 0.375, 0.875, 0.1266], ["Ge", 0.625, 0.125, 0.1266], ["Ge", 0.875, 0.375, 0.1266], ["Ge", 0.625, 0.625, 0.1266], ["Ge", 0.875, 0.875, 0.1266], ["Ge", 0.0037, 0.9918, 0.0847], ["Ge", 0.2572, 0.2466, 0.089], ["Ge", 0.989, 0.5094, 0.0868], ["Ge", 0.2552, 0.7514, 0.0841], ["Ge", 0.5043, 0.998, 0.085], ["Ge", 0.7459, 0.2541, 0.0875], ["Ge", 0.5079, 0.4975, 0.0839], ["Ge", 0.7496, 0.7551, 0.0828], ["Ge", 0.1308, 0.382, 0.0589], ["Sn", 0.3724, 0.1213, 0.0399], ["Ge", 0.1308, 0.8741, 0.0413], ["Sn", 0.3928, 0.6319, 0.0374], ["Ge", 0.6303, 0.3694, 0.0425], ["Sn", 0.8783, 0.1338, 0.0442], ["Ge", 0.6372, 0.8925, 0.0413], ["Sn", 0.8638, 0.6283, 0.031], ["Ge", 0.0375, 0.2586, 0.0136], ["Ge", 0.2077, 0.0303, 0.9976], ["Ge", 0.0494, 0.7155, 0.0001], ["Ge", 0.2323, 0.4981, 0.0128], ["Ge", 0.5238, 0.2365, 0.9996], ["Ge", 0.7327, 0.0439, 0.9961], ["Ge", 0.502, 0.795, 0.9985], ["Ge", 0.7549, 0.4633, 0.9926], ["O", 0.0033, 0.374, 0.9829], ["O", 0.4777, 0.9384, 0.7628], ["P", 0.7634, 0.2795, 0.7421], ["O", 0.9336, 0.7164, 0.8862], ["P", 0.8735, 0.2629, 0.8163], ["O", 0.4802, 0.475, 0.4646], ["O", 0.5761, 0.2863, 0.602], ["O", 0.0188, 0.7602, 0.9509], ["O", 0.1593, 0.1691, 0.621], ["O", 0.7662, 0.7524, 0.7542], ["O", 0.5735, 0.0309, 0.8409], ["O", 0.2985, 0.7866, 0.6374], ["P", 0.2061, 0.458, 0.734], ["O", 0.1763, 0.579, 0.7515], ["O", 0.3159, 0.4075, 0.7565], ["O", 0.9756, 0.0196, 0.9034], ["O", 0.0088, 0.2956, 0.8206], ["O", 0.6569, 0.6074, 0.5143], ["P", 0.4894, 0.3414, 0.4696], ["O", 0.2787, 0.3824, 0.9813], ["Ti", 0.2334, 0.8959, 0.671], ["O", 0.8427, 0.882, 0.8443], ["O", 0.1311, 0.9502, 0.6311], ["O", 0.3896, 0.135, 0.571], ["O", 0.7961, 0.0925, 0.8839], ["O", 0.2798, 0.4798, 0.6956], ["P", 0.5232, 0.2823, 0.6395], ["P", 0.2169, 0.2815, 0.8974], ["O", 0.7112, 0.6064, 0.6989], ["O", 0.9852, 0.4207, 0.8789], ["Ti", 0.9517, 0.3713, 0.9335], ["Ti", 0.2312, 0.1824, 0.5725], ["O", 0.4551, 0.3802, 0.6575], ["O", 0.4031, 0.7344, 0.7676], ["O", 0.122, 0.7307, 0.8211], ["O", 0.3976, 0.9357, 0.5994], ["O", 0.802, 0.3959, 0.9505], ["P", 0.677, 0.5112, 0.7258], ["O", 0.1064, 0.3817, 0.7303], ["P", 0.4456, 0.7784, 0.4659], ["O", 0.8556, 0.3127, 0.7732], ["O", 0.2782, 0.4768, 0.5098], ["O", 0.9673, 0.2516, 0.4834], ["P", 0.3976, 0.8034, 0.6091], ["O", 0.4652, 0.3012, 0.9568], ["P", 0.3604, 0.0072, 0.5603], ["O", 0.6512, 0.5607, 0.9701], ["O", 0.3005, 0.3416, 0.566], ["P", 0.8717, 0.0882, 0.9201], ["O", 0.5123, 0.7881, 0.6334], ["O", 0.1867, 0.269, 0.4747], ["O", 0.7179, 0.7588, 0.6422], ["P", 0.3764, 0.4019, 0.9499], ["P", 0.7844, 0.6525, 0.7822], ["O", 0.6186, 0.3059, 0.4719], ["O", 0.5156, 0.7035, 0.4372], ["O", 0.449, 0.9273, 0.8916], ["O", 0.1837, 0.3484, 0.857], ["O", 0.9063, 0.8989, 0.4385], ["P", 0.4947, 0.921, 0.7189], ["Ti", 0.7482, 0.7826, 0.6971], ["O", 0.1, 0.0794, 0.439], ["O", 0.1304, 0.6431, 0.9023], ["O", 0.3181, 0.3704, 0.9104], ["Ti", 0.9121, 0.0164, 0.8511], ["O", 0.7404, 0.7525, 0.469], ["O", 0.5504, 0.4785, 0.7246], ["O", 0.1085, 0.1431, 0.9903], ["O", 0.9625, 0.5547, 0.9365], ["O", 0.0831, 0.3936, 0.5247], ["O", 0.5963, 0.6055, 0.603], ["P", 0.2521, 0.7049, 0.8963], ["O", 0.4222, 0.5194, 0.9516], ["O", 0.0278, 0.7678, 0.7574], ["Ti", 0.8864, 0.0534, 0.6985], ["O", 0.6512, 0.2405, 0.7557], ["O", 0.2241, 0.8362, 0.8827], ["P", 0.4113, 0.8406, 0.7899], ["P", 0.7442, 0.6197, 0.48], ["P", 0.0104, 0.8239, 0.7193], ["P", 0.504, 0.1662, 0.6932], ["O", 0.2018, 0.0578, 0.6831], ["O", 0.3811, 0.9082, 0.6982], ["O", 0.69, 0.5562, 0.443], ["P", 0.1405, 0.5097, 0.5107], ["O", 0.914, 0.7681, 0.6951], ["O", 0.1146, 0.3013, 0.9232], ["O", 0.798, 0.3181, 0.8439], ["O", 0.2629, 0.1668, 0.8897], ["O", 0.6221, 0.0943, 0.4386], ["O", 0.9854, 0.9548, 0.725], ["O", 0.7748, 0.7332, 0.9837], ["P", 0.004, 0.6655, 0.919], ["O", 0.451, 0.5044, 0.551], ["O", 0.8605, 0.5733, 0.4862], ["O", 0.4865, 0.8328, 0.8269], ["O", 0.4345, 0.3245, 0.5112], ["O", 0.5455, 0.0462, 0.7065], ["O", 0.6252, 0.1398, 0.9785], ["O", 0.9051, 0.2059, 0.9354], ["P", 0.119, 0.0732, 0.6482], ["P", 0.6886, 0.6814, 0.9552], ["O", 0.1179, 0.6092, 0.5346], ["P", 0.6248, 0.7305, 0.6126], ["O", 0.0833, 0.4981, 0.8193], ["O", 0.609, 0.2387, 0.6768], ["O", 0.446, 0.1629, 0.6516], ["P", 0.3657, 0.4152, 0.5373], ["O", 0.5871, 0.8357, 0.709], ["O", 0.7435, 0.6772, 0.823], ["Ti", 0.7748, 0.7607, 0.8682], ["O", 0.3142, 0.7727, 0.4565], ["O", 0.7311, 0.675, 0.9139], ["O", 0.9043, 0.6006, 0.7826], ["O", 0.9928, 0.0966, 0.6598], ["O", 0.8116, 0.013, 0.9522], ["Ti", 0.3403, 0.8999, 0.9305], ["O", 0.2986, 0.9043, 0.8009], ["O", 0.7804, 0.9476, 0.6909], ["O", 0.1156, 0.6637, 0.4145], ["O", 0.1175, 0.5086, 0.4672], ["O", 0.3019, 0.7413, 0.9362], ["O", 0.1487, 0.6039, 0.9889], ["O", 0.8809, 0.131, 0.8122], ["O", 0.4094, 0.955, 0.5262], ["O", 0.0612, 0.9746, 0.8323], ["O", 0.399, 0.7223, 0.576], ["O", 0.4673, 0.7325, 0.5062], ["O", 0.8296, 0.1945, 0.7153], ["O", 0.5759, 0.7548, 0.9548], ["Ti", 0.4103, 0.4025, 0.7134], ["O", 0.2266, 0.0206, 0.5633], ["O", 0.7556, 0.4017, 0.7185], ["O", 0.7007, 0.5495, 0.7688], ["P", 0.5414, 0.9229, 0.8591], ["P", 0.0777, 0.2713, 0.5024], ["O", 0.639, 0.8433, 0.8746], ["Ti", 0.5385, 0.6506, 0.5478], ["O", 0.4298, 0.2319, 0.721], ["P", 0.063, 0.3956, 0.8456], ["O", 0.6301, 0.7837, 0.5722], ["O", 0.4889, 0.9026, 0.4592], ["O", 0.3229, 0.6387, 0.8698], ["O", 0.4253, 0.2772, 0.4393], ["Ti", 0.0689, 0.6282, 0.7874], ["O", 0.1135, 0.1942, 0.537], ["O", 0.2273, 0.9894, 0.9492], ["Ti", 0.1715, 0.873, 0.8329], ["O", 0.1262, 0.8142, 0.6968], ["O", 0.4168, 0.9031, 0.9767]]}, "structure_after_r2scan": {"lattice_angstrom": [[11.592, 0.0, 0.0], [0.0, 11.592, 0.0], [0.0, 0.0, 34.728]], "sites_fractional": [["Ge", 0.9909, 0.9921, 0.4099], ["Ge", 0.1812, 0.1971, 0.4247], ["Ge", 0.047, 0.5327, 0.4176], ["Ge", 0.2324, 0.7526, 0.4104], ["Ge", 0.5239, 0.9976, 0.4178], ["Ge", 0.6784, 0.237, 0.4236], ["Ge", 0.5293, 0.5415, 0.4182], ["Ge", 0.7899, 0.7991, 0.4214], ["Ge", 0.1227, 0.3679, 0.379], ["Sn", 0.3635, 0.1244, 0.3858], ["Ge", 0.1173, 0.879, 0.369], ["Sn", 0.3756, 0.6268, 0.3721], ["Ge", 0.6051, 0.3784, 0.3754], ["Sn", 0.8596, 0.1495, 0.3826], ["Ge", 0.6387, 0.8777, 0.3754], ["Sn", 0.8691, 0.6225, 0.3825], ["Ge", 0.9989, 0.257, 0.3346], ["Ge", 0.2501, 0.0008, 0.3333], ["Ge", 0.9967, 0.7436, 0.3333], ["Ge", 0.2448, 0.4863, 0.3338], ["Ge", 0.4917, 0.2471, 0.3351], ["Ge", 0.7512, 0.0069, 0.3343], ["Ge", 0.5113, 0.7581, 0.3329], ["Ge", 0.7443, 0.4913, 0.3354], ["Ge", 0.125, 0.125, 0.2935], ["Ge", 0.375, 0.375, 0.2935], ["Ge", 0.125, 0.625, 0.2935], ["Ge", 0.375, 0.875, 0.2935], ["Ge", 0.625, 0.125, 0.2935], ["Ge", 0.875, 0.375, 0.2935], ["Ge", 0.625, 0.625, 0.2935], ["Ge", 0.875, 0.875, 0.2935], ["Ge", 0.0041, 0.9959, 0.2531], ["Ge", 0.2459, 0.2541, 0.2531], ["Ge", 0.0041, 0.4959, 0.2531], ["Ge", 0.2459, 0.7541, 0.2531], ["Ge", 0.5041, 0.9959, 0.2531], ["Ge", 0.7459, 0.2541, 0.2531], ["Ge", 0.5041, 0.4959, 0.2531], ["Ge", 0.7459, 0.7541, 0.2531], ["Ge", 0.125, 0.375, 0.21], ["Sn", 0.375, 0.125, 0.21], ["Ge", 0.125, 0.875, 0.21], ["Sn", 0.375, 0.625, 0.21], ["Ge", 0.625, 0.375, 0.21], ["Sn", 0.875, 0.125, 0.21], ["Ge", 0.625, 0.875, 0.21], ["Sn", 0.875, 0.625, 0.21], ["Ge", 0.0041, 0.2541, 0.1669], ["Ge", 0.2459, 0.9959, 0.1669], ["Ge", 0.0041, 0.7541, 0.1669], ["Ge", 0.2459, 0.4959, 0.1669], ["Ge", 0.5041, 0.2541, 0.1669], ["Ge", 0.7459, 0.9959, 0.1669], ["Ge", 0.5041, 0.7541, 0.1669], ["Ge", 0.7459, 0.4959, 0.1669], ["Ge", 0.125, 0.125, 0.1266], ["Ge", 0.375, 0.375, 0.1266], ["Ge", 0.125, 0.625, 0.1266], ["Ge", 0.375, 0.875, 0.1266], ["Ge", 0.625, 0.125, 0.1266], ["Ge", 0.875, 0.375, 0.1266], ["Ge", 0.625, 0.625, 0.1266], ["Ge", 0.875, 0.875, 0.1266], ["Ge", 0.0022, 0.9903, 0.0852], ["Ge", 0.2572, 0.2464, 0.0892], ["Ge", 0.9921, 0.5054, 0.0876], ["Ge", 0.2521, 0.7537, 0.0842], ["Ge", 0.5029, 0.9978, 0.085], ["Ge", 0.7443, 0.254, 0.0875], ["Ge", 0.5058, 0.4972, 0.085], ["Ge", 0.7504, 0.7524, 0.0831], ["Ge", 0.1318, 0.3794, 0.058], ["Sn", 0.3672, 0.1177, 0.0391], ["Ge", 0.1246, 0.8723, 0.0406], ["Sn", 0.3887, 0.63, 0.0387], ["Ge", 0.622, 0.3668, 0.0436], ["Sn", 0.8762, 0.131, 0.0446], ["Ge", 0.6356, 0.8892, 0.0421], ["Sn", 0.8666, 0.619, 0.0343], ["Ge", 0.0336, 0.2558, 0.0143], ["Ge", 0.1995, 0.0294, 0.9979], ["Ge", 0.0414, 0.7121, 0.0005], ["Ge", 0.2304, 0.4986, 0.0119], ["Ge", 0.5164, 0.2347, 0.9999], ["Ge", 0.7264, 0.0413, 0.9985], ["Ge", 0.4986, 0.7915, 0.0008], ["Ge", 0.7404, 0.4693, 0.9962], ["O", 0.9759, 0.3704, 0.9872], ["O", 0.453, 0.9227, 0.7624], ["P", 0.7492, 0.2608, 0.7372], ["O", 0.9186, 0.707, 0.8871], ["P", 0.8512, 0.2516, 0.812], ["O", 0.4693, 0.4703, 0.4604], ["O", 0.5466, 0.2838, 0.6044], ["O", 0.0102, 0.7545, 0.9508], ["O", 0.1411, 0.1465, 0.6141], ["O", 0.7359, 0.7447, 0.7536], ["O", 0.5608, 0.0133, 0.8416], ["O", 0.2808, 0.7646, 0.6369], ["P", 0.1823, 0.4504, 0.7365], ["O", 0.1558, 0.5704, 0.7552], ["O", 0.2894, 0.3947, 0.7589], ["O", 0.9598, 0.0196, 0.9047], ["O", 0.9836, 0.2892, 0.8205], ["O", 0.6341, 0.6054, 0.5096], ["P", 0.4854, 0.338, 0.4655], ["O", 0.2754, 0.3826, 0.9801], ["Ti", 0.2123, 0.8783, 0.668], ["O", 0.8215, 0.8759, 0.8489], ["O", 0.1194, 0.9285, 0.6244], ["O", 0.3787, 0.1306, 0.5815], ["O", 0.7812, 0.096, 0.8859], ["O", 0.2583, 0.4739, 0.6988], ["P", 0.4937, 0.2736, 0.6417], ["P", 0.1854, 0.2843, 0.8993], ["O", 0.686, 0.5918, 0.6984], ["O", 0.9434, 0.4036, 0.8799], ["Ti", 0.9288, 0.3735, 0.9373], ["Ti", 0.2225, 0.1707, 0.5677], ["O", 0.4238, 0.369, 0.6607], ["O", 0.3755, 0.7203, 0.7684], ["O", 0.0924, 0.7269, 0.8225], ["O", 0.3606, 0.9246, 0.601], ["O", 0.7794, 0.4002, 0.9534], ["P", 0.6567, 0.4974, 0.7261], ["O", 0.0806, 0.3776, 0.7316], ["P", 0.4391, 0.7904, 0.464], ["O", 0.8497, 0.2826, 0.7665], ["O", 0.2576, 0.4609, 0.5025], ["O", 0.9575, 0.23, 0.4794], ["P", 0.3754, 0.7911, 0.6075], ["O", 0.4577, 0.2936, 0.9559], ["P", 0.376, 0.009, 0.5628], ["O", 0.6374, 0.5708, 0.9759], ["O", 0.2852, 0.3289, 0.5591], ["P", 0.8571, 0.0882, 0.9222], ["O", 0.4929, 0.7796, 0.6302], ["O", 0.1792, 0.249, 0.4745], ["O", 0.6953, 0.7404, 0.6403], ["P", 0.3686, 0.393, 0.9471], ["P", 0.7625, 0.6452, 0.7807], ["O", 0.6145, 0.3062, 0.4688], ["O", 0.501, 0.7123, 0.4356], ["O", 0.4295, 0.9148, 0.8913], ["O", 0.1506, 0.3562, 0.8596], ["O", 0.9017, 0.8936, 0.437], ["P", 0.47, 0.9084, 0.7183], ["Ti", 0.7241, 0.7685, 0.6954], ["O", 0.1033, 0.0673, 0.435], ["O", 0.1157, 0.6317, 0.9026], ["O", 0.3042, 0.3492, 0.9094], ["Ti", 0.8923, 0.0115, 0.8533], ["O", 0.7281, 0.752, 0.4669], ["O", 0.5309, 0.4605, 0.7265], ["O", 0.1079, 0.1475, 0.988], ["O", 0.9493, 0.5491, 0.9379], ["O", 0.0704, 0.3714, 0.5231], ["O", 0.5691, 0.5936, 0.5998], ["P", 0.2336, 0.6998, 0.8952], ["O", 0.4165, 0.5088, 0.9435], ["O", 0.0127, 0.7677, 0.7569], ["Ti", 0.8638, 0.0386, 0.6912], ["O", 0.6401, 0.2178, 0.7524], ["O", 0.1964, 0.8296, 0.8841], ["P", 0.3865, 0.8268, 0.7903], ["P", 0.7256, 0.6184, 0.4761], ["P", 0.9875, 0.8146, 0.7179], ["P", 0.4817, 0.1566, 0.6957], ["O", 0.1752, 0.0402, 0.6774], ["O", 0.3558, 0.8984, 0.6976], ["O", 0.6731, 0.5608, 0.4382], ["P", 0.1174, 0.4874, 0.5049], ["O", 0.8898, 0.7532, 0.6961], ["O", 0.0963, 0.3238, 0.928], ["O", 0.7649, 0.3155, 0.8333], ["O", 0.2034, 0.1632, 0.8899], ["O", 0.6301, 0.0959, 0.4344], ["O", 0.961, 0.9462, 0.7207], ["O", 0.7695, 0.7416, 0.9818], ["P", 0.991, 0.659, 0.9198], ["O", 0.4256, 0.5018, 0.5453], ["O", 0.8385, 0.5668, 0.4837], ["O", 0.4649, 0.82, 0.8265], ["O", 0.4259, 0.3194, 0.5066], ["O", 0.5214, 0.0351, 0.7075], ["O", 0.6196, 0.1371, 0.9808], ["O", 0.8894, 0.2047, 0.9383], ["P", 0.0983, 0.0508, 0.6409], ["P", 0.6794, 0.6855, 0.9569], ["O", 0.0956, 0.5916, 0.5265], ["P", 0.6036, 0.7158, 0.6102], ["O", 0.0402, 0.4971, 0.8221], ["O", 0.5838, 0.2297, 0.6776], ["O", 0.4189, 0.1538, 0.6549], ["P", 0.3483, 0.4073, 0.5308], ["O", 0.5622, 0.825, 0.7071], ["O", 0.7321, 0.6675, 0.8226], ["Ti", 0.7574, 0.7479, 0.8695], ["O", 0.3079, 0.7999, 0.4542], ["O", 0.7163, 0.6648, 0.9153], ["O", 0.8836, 0.597, 0.777], ["O", 0.9703, 0.0697, 0.6506], ["O", 0.7993, 0.0094, 0.9534], ["Ti", 0.3317, 0.8878, 0.9336], ["O", 0.2762, 0.8931, 0.8019], ["O", 0.7589, 0.933, 0.6858], ["O", 0.1251, 0.6598, 0.428], ["O", 0.0794, 0.4675, 0.463], ["O", 0.2882, 0.7308, 0.935], ["O", 0.14, 0.6, 0.9888], ["O", 0.8596, 0.1196, 0.8129], ["O", 0.469, 0.9684, 0.5385], ["O", 0.0398, 0.9704, 0.8335], ["O", 0.377, 0.7175, 0.5727], ["O", 0.4511, 0.7429, 0.5048], ["O", 0.8082, 0.1844, 0.7062], ["O", 0.5666, 0.7592, 0.9553], ["Ti", 0.3869, 0.3921, 0.7166], ["O", 0.2497, 0.0206, 0.5468], ["O", 0.7362, 0.3894, 0.718], ["O", 0.6813, 0.5382, 0.7687], ["P", 0.5227, 0.906, 0.8591], ["P", 0.0656, 0.2497, 0.4999], ["O", 0.6159, 0.8216, 0.8746], ["Ti", 0.519, 0.6485, 0.5434], ["O", 0.4098, 0.2223, 0.7242], ["P", 0.0265, 0.3909, 0.8473], ["O", 0.6139, 0.7698, 0.5699], ["O", 0.4896, 0.914, 0.461], ["O", 0.3022, 0.641, 0.8662], ["O", 0.4234, 0.2703, 0.4356], ["Ti", 0.0436, 0.6245, 0.7883], ["O", 0.0963, 0.1721, 0.5349], ["O", 0.2199, 0.9812, 0.9498], ["Ti", 0.1483, 0.8673, 0.8344], ["O", 0.1005, 0.8022, 0.6936], ["O", 0.4035, 0.8939, 0.98]]}, "definitions": "The barrier for holes is the channel's valence edge less the insulator's, and that for electrons is the insulator's conduction edge less the channel's. By our own rule, the glass's valence edge passes over one filled level for every 20 anions, which in oxides usually puts it 0.2 to 0.7 eV under the highest, and with nitrogen can put it further. Its conduction edge passes over up to as many empty levels that are spread over fewer than ten atoms.", "notes_on_the_results": {"caveats": ["The channel has next to no gap in this calculation, and any that the real one has would lower the barrier for electrons."], "why_null": "Most of this design's stacks have no gap, so charge can cross their interfaces and pin the line-up. The mean barriers are left null, as are those of each stack with no gap."}, "run_times": ["r²SCAN and HSE06 on the channel's crystal in our DFT code (8 atoms): 55 s on 16 vCPUs (Intel Xeon).", "melt, quench and vibrations of the glass with PET-MAD, 6 runs (107 atoms): 1,302 to 2,799 s each on 4 vCPUs (AMD EPYC, Intel Xeon).", "r²SCAN relaxation of the glass in our DFT code, 6 runs (107 atoms): 359 to 962 s each on 16 vCPUs (AMD EPYC).", "levels of the glass in our DFT code, once with HSE06 and twice with dielectric-dependent PBE0, 6 runs (107 atoms): 219 to 554 s each on 16 vCPUs (AMD EPYC, Intel Xeon).", "melt and quench of the insulator on the channel with PET-MAD, 10 runs (238 atoms): 815 to 1,969 s each on 16 vCPUs (AMD EPYC, Intel Xeon).", "r²SCAN relaxation of the stack in our DFT code, 10 runs (238 atoms): 345 to 778 s each on 16 vCPUs (AMD EPYC, Intel Xeon)."]}